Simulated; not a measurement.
{"formula": "Ca3Au4In", "space_group": "R-3m", "property": "Mössbauer parameters", "of": {"nucleus": "197Au"}, "method": {"name": "r²SCAN", "program": "dft", "known_error": "Those of linear gold(I) were 11 to 38% too small, and those of square-planar gold(III) up to 1.9 mm/s off, most of all where the measured one is near zero."}, "notes": ["Spin–orbit coupling is left out, which can move the gradients at and beside Au and In. In our tests it moved some heavy elements' by next to nothing, and Bi's in Bi₂Se₃ by over half.", "The line was fitted to shifts from −1.47 to +2.45 mm/s, so one outside that range may be further off."], "structure": {"cell": {"a": 5.034, "c": 24.601}, "sites": [["Ca", "3a", 0, 0, 0], ["Ca", "6c", 0, 0, 0.245], ["Au", "6c", 0, 0, 0.123], ["Au", "6c", 0, 0, 0.3742], ["In", "3b", 0, 0, 0.5]], "relaxed_in": "r²SCAN", "starting_structure": "a calculated one from the Alexandria database"}, "values": {"sites": {"Au1": {"isomer_shift_mm_per_s": null, "quadrupole_splitting_mm_per_s": 1.71, "Vzz_1e21_V_per_m2": 16.1, "asymmetry": 0, "Vzz_axis": "along c (towards a neighbouring Ca)"}, "Au2": {"isomer_shift_mm_per_s": null, "quadrupole_splitting_mm_per_s": -1.16, "Vzz_1e21_V_per_m2": -11.0, "asymmetry": 0, "Vzz_axis": "along c (along its bonds to Ca and In)"}}}, "ground_state": {"method": "r²SCAN", "program": "dft", "energy_above_hull_meV_per_atom": 56, "magnetic_order": "none"}, "notes_on_the_results": {"notes": ["The parameters are for atoms at rest. Velocities are for the γ ray of 77.3 keV. The splitting has the sign of eQVzz, for the ground level's tabulated quadrupole moment Q of +547 mb (Stone, IAEA, INDC(NDS)-0833, 2021). A site's number counts its element's sites in the structure's order.", "At Au1 the isomer shift comes out as +5.80 mm/s.", "At Au2 the isomer shift comes out as +6.38 mm/s.", "By Löwdin's projections in the DFT code, Au1's d orbitals hold 9.69 electrons, and dxy + dx²−y² − (dxz + dyz)/2 − dz² is 0.00, with z along the axis of Vzz; Au2's d orbitals hold 9.71 electrons, and dxy + dx²−y² − (dxz + dyz)/2 − dz² is +0.01, with z along the axis of Vzz. These counts move charge from anions to cations, so they compare only between sites with like neighbours, and to about 0.03 electron. A positive imbalance makes Vzz more positive, but uneven p orbitals, which aren't counted, often outweigh it.", "The isomer shift is against a source in Pt, from the density at the nucleus by a straight line that is fitted to the measured shifts of 12 sites. It misses those by nearly a fifth of their range, so the shift isn't given as a value."]}, "run_times": {"this_property": ["r²SCAN single point with electric field gradients (8 atoms, 2,048 k-points): 2.0 min on 4 vCPUs (Intel Xeon).", "r²SCAN single point with electric field gradients on a coarser k-mesh as a check (8 atoms, 1,323 k-points): 45 s on 4 vCPUs (Intel Xeon).", "r²SCAN single point (8 atoms, 500 k-points): 20 s on 4 vCPUs (AMD EPYC).", "Together these used 12 vCPU-minutes."]}}